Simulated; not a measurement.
{"material": "amorphous Sc₀.₉Zr₀.₁O₁.₅₅ on GaN", "family": "amorphous insulators on GaN and silicon carbide", "design": {"channel": "GaN", "host": "Sc", "guest": "Zr", "share": 0.1, "nitrogen": 0}, "what": "band alignment of amorphous Sc₀.₉Zr₀.₁O₁.₅₅ on GaN(0001)", "method": "The line-up is the mean of 8 stacks in r²SCAN, and the insulator's edges are the median of 5 vibrating cells in dielectric-dependent PBE0. All were quenched with the learned potential PET-MAD. The channel's edges are HSE06's, with spin–orbit coupling. The code is our DFT code, but for the channel's lattice and spin–orbit shift and the permittivity, which are VASP's. The interfaces are abrupt, with no interlayer. A stack has a gap if r²SCAN gives it over 0.3 eV at its one k-point. The others are averaged in, and the barriers are unsound if they are the majority. VASP is version 6.6.1, in our patched build r9 for the channel, and our patched build r10 for the permittivity. Stacks and cells of the glass are tested by their structures, with limits of our own, and those that fail are left out of the means. A stack fails if no chain of bonds leads through its insulator, if it holds a molecule of N₂, or if it partly crystallised. A cell of the glass fails for either of the last two reasons, and also counts as partly crystallised if neighbouring cations' bond-order vectors q₆ overlap by over 0.5 on average. One with a bond between two anions is also run in r²SCAN on 2×2×2 k-points, and fails unless it has a gap of at least 0.5 eV there. Any that fail several tests are counted under only one. The method's own check against measurements was made without these tests. PET-MAD gives forces in two ways, as the gradient of its energy and by a quicker direct prediction, which needn't agree with it. The glass alone was quenched with the gradient. The stacks, and the glasses in the method's own check against measurements, were quenched with the direct forces. On average, the middles of the stacks' films are 96% as dense as the glass. The optical permittivity is from r²SCAN in VASP.", "check_against_measurements": {"summary": "Barriers for holes were compared with 18 photoemission values from three groups, mostly of simple oxides on GaN. A change of insulator within one group's values was 0.63 eV off, against 1.03 eV for predicting no change, but among the metal oxides alone it was hardly better than predicting no change. Barriers for electrons failed the same check (1.6 eV off, no better than no change), and oxynitrides, the interface's own dipole and the other properties are unchecked.", "properties": {"barrier for holes": {"bar": "missed, with an error in a change of 0.63 eV, where 0.5 was allowed and predicting no change gives 1.03", "least_change_taken_as_resolved": "0.65 eV"}}, "failed": {"barrier for electrons": "an error in a change of 1.63 eV, against a bar of 0.50 and 1.60 for predicting no change"}}, "known_limit": "Against 12 measured cases on GaN and SiC, ten of this method's conduction edges were within about 0.8 eV, as often high as low. MgO's was about 3 eV too low, and that of an oxide of Al and Ti 1.5 eV too high. So a change in the barrier for electrons between insulators was no better than predicting none.", "caveats": ["By our own rule, a cell is partly crystallised if its cations' strongest Bragg peak is over half a perfect crystal's. Glassy ones have 0.15 to 0.4 of it, and some lie between.", "The hybrid's gaps of these glasses can miss those of real films by about 2 eV either way. Silica's is 9.9 eV against a measured 8.9 (Afanas'ev and Stesmans, 2000), and MgO's barriers on GaN are 2.3 eV for holes and 0.1 for electrons, against a measured 1.2 and 2.8 (Supardan and colleagues, 2019)."], "percent_of_stacks_with_a_gap": null, "channel_gap_ev": 3.154, "values": {"electron_barrier_ev": null, "hole_barrier_ev": null, "insulator_gap_ev": 5.842, "density_g_cm3": 3.889, "optical_permittivity": 4.226}, "standard_errors_of_sampling": {"electron_barrier_ev": null, "hole_barrier_ev": null, "insulator_gap_ev": 0.082, "density_g_cm3": 0.025, "optical_permittivity": 0.039}, "tests_of_the_structures": {"stacks": {"calculated": 10, "passed": 8, "partly_crystallised": 2}, "cells_of_the_glass": {"calculated": 6, "passed": 5, "partly_crystallised": 1}}, "definitions": "The barrier for holes is the channel's valence edge less the insulator's, and that for electrons is the insulator's conduction edge less the channel's. By our own rule, the glass's valence edge passes over one filled level for every 20 anions, which in oxides usually puts it 0.2 to 0.7 eV under the highest, and with nitrogen can put it further. Its conduction edge passes over up to as many empty levels that are spread over fewer than ten atoms.", "notes_on_the_results": {"why_null": "Values of percent_of_stacks_with_a_gap, electron_barrier_ev and hole_barrier_ev that aren't known to be sound are left out."}, "run_times": ["r²SCAN and HSE06 on the channel's crystal in our DFT code (4 atoms): 11 s on 16 vCPUs (Intel Xeon).", "melt and quench of the insulator on the channel with PET-MAD, 10 runs (284 atoms): 748 to 1,883 s each on 16 vCPUs (AMD EPYC, Intel Xeon).", "r²SCAN relaxation of the stack in our DFT code, 10 runs (374 atoms): 295 to 834 s each on 16 vCPUs (Intel Xeon).", "melt, quench and vibrations of the glass with PET-MAD, on its energy's gradient, 6 runs (102 atoms): 2,835 to 3,327 s each on 4 vCPUs (AMD EPYC).", "r²SCAN relaxation of the glass in our DFT code, 6 runs (102 atoms): 79 to 308 s each on 16 vCPUs (AMD EPYC, Intel Xeon).", "levels of the glass in our DFT code, once with HSE06 and twice with dielectric-dependent PBE0, 6 runs (102 atoms): 194 to 347 s each on 16 vCPUs (AMD EPYC, Intel Xeon)."]}